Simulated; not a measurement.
{"formula": "Sc2RuAl", "space_group": "P4/mmm", "property": "electric field gradients and quadrupole couplings", "method": {"name": "r²SCAN", "program": "dft", "known_error": "In our tests on 74 crystals, 83 quadrupole couplings of various elements lay typically 10% from the measured ones, and within 25% four times in five, though small ones can be far off."}, "notes": ["The gradients are for atoms at rest. Vzz is the tensor's principal value of largest size. A coupling is the size of eQVzz/h, for the isotope's tabulated quadrupole moment Q (Stone, IAEA, INDC(NDS)-0833, 2021)."], "caution": "Some of these results are doubtful; see the notes after them.", "values": {"sites": {"Sc": {"Vzz_1e21_V_per_m2": 2.25, "asymmetry": 0.46, "isotope": "45Sc", "quadrupole_coupling_size_MHz": 12.0, "highest_NQR_line_MHz": 2.51}, "Ru": {"Vzz_1e21_V_per_m2": -1.13, "asymmetry": 0.0, "isotope": "101Ru", "quadrupole_coupling_size_MHz": 12.5, "highest_NQR_line_MHz": 3.76}, "Al": {"Vzz_1e21_V_per_m2": 0.09, "asymmetry": 0.0, "Vzz_axis": "along c", "isotope": "27Al", "quadrupole_coupling_size_MHz": 0.312, "highest_NQR_line_MHz": 0.094}}}, "structure": {"cell": {"a": 4.564, "c": 3.388}, "sites": [["Sc", "2e", 0, 0.5, 0.5], ["Ru", "1a", 0, 0, 0], ["Al", "1c", 0.5, 0.5, 0]], "relaxed_in": "r²SCAN", "starting_structure": "a calculated one from the Open Quantum Materials Database"}, "ground_state": {"method": "r²SCAN", "program": "dft", "energy_above_hull_meV_per_atom": 60, "magnetic_order": "none"}, "notes_on_the_results": {"notes": ["By Löwdin's projections, Al's p orbital along the axis of Vzz holds 0.84 electrons, and the two across it 0.92 each on average. These counts move charge from anions to cations, so they compare only between sites with like neighbours, and to about 0.03 electron. In our tests an imbalance of under 0.2 electron followed the gradient poorly.", "At Sc and Ru, a coarser mesh of k-points may change the gradient by up to a quarter, or by 0.04 × 10²¹ V/m² where it is small.", "The remaining notes are on the crystal's structure and ground state.", "The crystal lies 60 meV per atom above another structure of this formula, one built by analogy with a form of Sc₂RuIn, in space group P4/mmm too but with its atoms arranged differently."]}, "run_times": {"this_property": ["r²SCAN single point with electric field gradients (4 atoms, 14,196 k-points): 18 s on 16 vCPUs (Intel Xeon).", "r²SCAN single point with electric field gradients (4 atoms, 5,408 k-points): 32 s on 4 vCPUs (Intel Xeon).", "r²SCAN single point (4 atoms, 3,146 k-points): 10 s on 4 vCPUs (AMD EPYC).", "Together these used 7.6 vCPU-minutes."]}}